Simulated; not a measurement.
{"material": "monolayer PtSe₂ on Ru(0001)", "family": "contacts to monolayer semiconductors", "design": {"channel": "PtSe2", "contact": "Ru", "face": null}, "system": "monolayer PtSe₂ on Ru(0001)", "channel": "PtSe₂", "contact": "Ru", "contact_structure": "hcp", "contact_face": "(0001)", "method": "One unstrained sheet on a slab of the contact, relaxed in r²SCAN+rVV10 by our DFT code, with 0.1 eV of Gaussian smearing, from a structure that the learned potential PET-MAD had chosen and relaxed. The free sheet's HSE06 band edges, with spin–orbit shifts from r²SCAN in VASP, are placed by the electrostatic potential at the sheet's innermost atoms. The values are the cells' weighted mean.", "check_against_measurements": {"summary": "Against published spectra of 18 monolayers on clean conductors (such as those of Bruix et al.), hole barriers were 0.20 eV off (root mean square, and 0.64 at worst), and the change from one channel to another 0.13 eV off, while three monolayer transistors' electron barriers (Xing et al. and Liu et al.) were 0.16 to 0.63 eV under the calculated ones. The change from one contact to another is much less sure: in those spectra it was 0.23 eV off, no better than predicting no change (0.20), and in devices, mostly of thicker flakes that were calculated as one sheet, it was 0.34 eV off against 0.42, a gain that rests on one laboratory's series, with only 5 of 14 large calculated changes measured at half their size or more. One more measured contact gave no result, as its relaxation didn't settle. A later comparison, with one spectrum each of MoSSe, WSSe, PtTe₂, phosphorene, arsenene and PbI₂ (such as that of Sakano et al.), was worse: their hole barriers were 0.38 eV off (0.73 for phosphorene), and a change of channel 0.41 eV, against 0.73 for predicting none. Beyond those, only the dichalcogenides of Mo and W, PtSe₂, InSe and GaSe were compared. The other properties, the metallic compounds and most of the other contacts weren't.", "properties": {"electron barrier": {"bar": "missed, with an error of 0.23 eV in a change of contact in spectra, against 0.20 for predicting no change, though it met the bar in devices and, over all the spectra, for a change of channel", "least_change_taken_as_resolved": "0.45 eV"}, "hole barrier": {"bar": "missed, with an error of 0.23 eV in a change of contact in spectra, against 0.20 for predicting no change, though it met the bar in devices and, over all the spectra, for a change of channel", "least_change_taken_as_resolved": "0.45 eV"}}, "failed": {"a barrier's change between two contacts, against spectra": "an error in a change of 0.23 eV, against a bar of 0.40 and 0.20 for predicting no change, though it beat that against devices"}}, "limits": "This is an ideal, clean and static contact to an undoped sheet, unlike a metal that is evaporated straight onto one. The free sheet's edges are moved rigidly, which leaves out the contact's screening of the gap and the mixing of their states. Barriers read from transistors can be far lower. Only pure Fe, Co and Ni have spin, and no charge density wave is looked for. The sheet can shift one thin slab's work function by up to about 0.3 eV.", "caution": "Some of these results are doubtful; see the notes after them.", "definitions": "The electron barrier is the sheet's conduction edge less the Fermi level, and the hole barrier the Fermi level less its valence edge. The spacing is between the two facing planes of atoms. The work of separation parts the two without letting either relax.", "free_sheet": {"structure": "1T", "lattice_A": [3.684, 3.684], "ionisation_energy_eV": 5.874, "electron_affinity_eV": 4.133}, "values": {"electron_barrier_eV": 1.135, "hole_barrier_eV": 0.606, "work_function_of_slab_underside_eV": 5.136, "vacuum_level_change_on_adding_sheet_eV": -0.077, "rigid_work_of_separation_J_per_m2": 1.873, "spacing_between_outer_planes_A": 2.289}, "cells": [{"contact_thickness": "5 planes", "contact_strains": [0.0027, 0.0027], "area_A2": 82.29, "weight": 0.5, "values": {"electron_barrier_eV": 1.152, "hole_barrier_eV": 0.589, "work_function_of_slab_underside_eV": 5.108, "vacuum_level_change_on_adding_sheet_eV": -0.029, "rigid_work_of_separation_J_per_m2": 1.889, "spacing_between_outer_planes_A": 2.282}, "largest_force_eV_per_A": 0.014, "structure_from_learned_potential": {"cell_A": [[-1.842, 9.572, 0.0], [-7.369, -6.382, 0.0], [0.0, 0.0, 27.544]], "symbols": ["Pt", "Se", "Se", "Pt", "Se", "Se", "Pt", "Se", "Se", "Pt", "Se", "Se", "Pt", "Se", "Se", "Pt", "Se", "Se", "Pt", "Se", "Se", "Ru", "Ru", "Ru", "Ru", "Ru", "Ru", "Ru", "Ru", "Ru", "Ru", "Ru", "Ru", "Ru", "Ru", "Ru", "Ru", "Ru", "Ru", "Ru", "Ru", "Ru", "Ru", "Ru", "Ru", "Ru", "Ru", "Ru", "Ru", "Ru", "Ru", "Ru", "Ru", "Ru", "Ru", "Ru", "Ru", "Ru", "Ru", "Ru", "Ru", "Ru", "Ru", "Ru", "Ru", "Ru", "Ru", "Ru", "Ru", "Ru", "Ru", "Ru", "Ru", "Ru", "Ru", "Ru", "Ru", "Ru", "Ru", "Ru", "Ru", "Ru", "Ru", "Ru", "Ru", "Ru"], "positions_A": [[-11.632, -1.972, 19.155], [-11.66, 0.199, 20.434], [-9.78, -0.961, 17.822], [-13.457, 1.225, 18.997], [-13.467, 3.294, 20.435], [-11.615, 2.285, 17.652], [-9.764, 1.228, 19.047], [-9.724, 3.316, 20.412], [-7.936, 2.289, 17.499], [-11.602, 4.408, 19.156], [-11.618, 6.544, 20.544], [-9.828, 5.517, 17.823], [-6.097, 1.228, 19.044], [-6.149, 3.329, 20.41], [-4.195, 2.316, 17.822], [-7.932, 4.408, 19.042], [-7.877, 6.565, 20.435], [-6.094, 5.486, 17.649], [-9.774, 7.624, 19.157], [-9.765, 9.796, 20.416], [-7.931, 8.672, 17.652], [0.015, -0.001, 15.413], [-1.106, 2.451, 15.446], [-2.681, 0.238, 15.418], [-4.249, -1.964, 15.399], [-5.788, -4.173, 15.431], [-2.273, 4.934, 15.444], [-3.84, 2.681, 15.446], [-5.393, 0.474, 15.43], [-6.94, -1.707, 15.419], [-3.409, 7.381, 15.43], [-4.968, 5.151, 15.418], [-6.523, 2.936, 15.411], [-8.079, 0.746, 15.411], [-1.417, -0.654, 13.364], [-2.551, 1.8, 13.364], [-4.11, -0.409, 13.364], [-5.668, -2.618, 13.364], [-7.227, -4.827, 13.364], [-3.684, 4.254, 13.364], [-5.243, 2.045, 13.364], [-6.802, -0.164, 13.364], [-0.992, 4.009, 13.364], [-4.818, 6.709, 13.364], [-6.377, 4.5, 13.364], [-7.936, 2.291, 13.364], [-2.126, 6.464, 13.364], [0.0, 0.0, 11.209], [-1.134, 2.454, 11.209], [-2.692, 0.245, 11.209], [-4.251, -1.964, 11.209], [-5.81, -4.173, 11.209], [-2.267, 4.909, 11.209], [-3.826, 2.7, 11.209], [-5.385, 0.491, 11.209], [-6.944, -1.718, 11.209], [-3.401, 7.363, 11.209], [-4.96, 5.154, 11.209], [-6.519, 2.945, 11.209], [-8.077, 0.736, 11.209], [-1.417, -0.654, 9.055], [-2.551, 1.8, 9.055], [-4.11, -0.409, 9.055], [-5.668, -2.618, 9.055], [-7.227, -4.827, 9.055], [-3.684, 4.254, 9.055], [-5.243, 2.045, 9.055], [-6.802, -0.164, 9.055], [-0.992, 4.009, 9.055], [-4.818, 6.709, 9.055], [-6.377, 4.5, 9.055], [-7.936, 2.291, 9.055], [-2.126, 6.464, 9.055], [0.0, 0.0, 7.0], [-1.134, 2.454, 7.0], [-2.692, 0.245, 7.0], [-4.251, -1.964, 7.0], [-5.81, -4.173, 7.0], [-2.267, 4.909, 7.0], [-3.826, 2.7, 7.0], [-5.385, 0.491, 7.0], [-6.944, -1.718, 7.0], [-3.401, 7.363, 7.0], [-4.96, 5.154, 7.0], [-6.519, 2.945, 7.0], [-8.077, 0.736, 7.0]]}, "structure_after_dft": {"cell_A": [[-1.842, 9.572, 0.0], [-7.369, -6.382, 0.0], [0.0, 0.0, 27.544]], "symbols": ["Pt", "Se", "Se", "Pt", "Se", "Se", "Pt", "Se", "Se", "Pt", "Se", "Se", "Pt", "Se", "Se", "Pt", "Se", "Se", "Pt", "Se", "Se", "Ru", "Ru", "Ru", "Ru", "Ru", "Ru", "Ru", "Ru", "Ru", "Ru", "Ru", "Ru", "Ru", "Ru", "Ru", "Ru", "Ru", "Ru", "Ru", "Ru", "Ru", "Ru", "Ru", "Ru", "Ru", "Ru", "Ru", "Ru", "Ru", "Ru", "Ru", "Ru", "Ru", "Ru", "Ru", "Ru", "Ru", "Ru", "Ru", "Ru", "Ru", "Ru", "Ru", "Ru", "Ru", "Ru", "Ru", "Ru", "Ru", "Ru", "Ru", "Ru", "Ru", "Ru", "Ru", "Ru", "Ru", "Ru", "Ru", "Ru", "Ru", "Ru", "Ru", "Ru", "Ru"], "positions_A": [[-11.644, -1.975, 19.128], [-11.682, 0.206, 20.383], [-9.79, -0.959, 17.809], [-13.467, 1.222, 18.951], [-13.479, 3.276, 20.382], [-11.619, 2.281, 17.62], [-9.768, 1.226, 19.028], [-9.731, 3.306, 20.38], [-7.94, 2.285, 17.496], [-11.61, 4.398, 19.127], [-11.625, 6.538, 20.461], [-9.824, 5.511, 17.808], [-6.108, 1.231, 19.027], [-6.16, 3.326, 20.379], [-4.204, 2.305, 17.806], [-7.942, 4.399, 19.029], [-7.868, 6.566, 20.384], [-6.104, 5.475, 17.621], [-9.777, 7.623, 19.13], [-9.769, 9.798, 20.38], [-7.94, 8.672, 17.623], [0.012, -0.003, 15.392], [-1.12, 2.451, 15.425], [-2.678, 0.238, 15.394], [-4.251, -1.963, 15.384], [-5.796, -4.166, 15.402], [-2.271, 4.923, 15.425], [-3.837, 2.69, 15.424], [-5.386, 0.476, 15.402], [-6.944, -1.702, 15.394], [-3.414, 7.372, 15.402], [-4.974, 5.146, 15.394], [-6.527, 2.937, 15.392], [-8.081, 0.748, 15.392], [-1.417, -0.654, 13.347], [-2.551, 1.8, 13.347], [-4.11, -0.409, 13.347], [-5.668, -2.618, 13.347], [-7.227, -4.827, 13.347], [-3.684, 4.254, 13.347], [-5.243, 2.045, 13.347], [-6.802, -0.164, 13.347], [-0.992, 4.009, 13.347], [-4.818, 6.709, 13.347], [-6.377, 4.5, 13.347], [-7.936, 2.291, 13.347], [-2.126, 6.464, 13.347], [0.0, 0.0, 11.213], [-1.134, 2.454, 11.213], [-2.692, 0.245, 11.213], [-4.251, -1.964, 11.213], [-5.81, -4.173, 11.213], [-2.267, 4.909, 11.213], [-3.826, 2.7, 11.213], [-5.385, 0.491, 11.213], [-6.944, -1.718, 11.213], [-3.401, 7.363, 11.213], [-4.96, 5.154, 11.213], [-6.519, 2.945, 11.213], [-8.077, 0.736, 11.213], [-1.417, -0.654, 9.073], [-2.551, 1.8, 9.073], [-4.11, -0.409, 9.073], [-5.668, -2.618, 9.073], [-7.227, -4.827, 9.073], [-3.684, 4.254, 9.073], [-5.243, 2.045, 9.073], [-6.802, -0.164, 9.073], [-0.992, 4.009, 9.073], [-4.818, 6.709, 9.073], [-6.377, 4.5, 9.073], [-7.936, 2.291, 9.073], [-2.126, 6.464, 9.073], [0.0, 0.0, 7.037], [-1.134, 2.454, 7.037], [-2.692, 0.245, 7.037], [-4.251, -1.964, 7.037], [-5.81, -4.173, 7.037], [-2.267, 4.909, 7.037], [-3.826, 2.7, 7.037], [-5.385, 0.491, 7.037], [-6.944, -1.718, 7.037], [-3.401, 7.363, 7.037], [-4.96, 5.154, 7.037], [-6.519, 2.945, 7.037], [-8.077, 0.736, 7.037]]}}, {"contact_thickness": "6 planes", "contact_strains": [0.0027, 0.0027], "area_A2": 82.29, "weight": 0.5, "values": {"electron_barrier_eV": 1.118, "hole_barrier_eV": 0.623, "work_function_of_slab_underside_eV": 5.165, "vacuum_level_change_on_adding_sheet_eV": -0.124, "rigid_work_of_separation_J_per_m2": 1.857, "spacing_between_outer_planes_A": 2.297}, "largest_force_eV_per_A": 0.017, "structure_from_learned_potential": {"cell_A": [[-1.842, 9.572, 0.0], [-7.369, -6.382, 0.0], [0.0, 0.0, 29.679]], "symbols": ["Pt", "Se", "Se", "Pt", "Se", "Se", "Pt", "Se", "Se", "Pt", "Se", "Se", "Pt", "Se", "Se", "Pt", "Se", "Se", "Pt", "Se", "Se", "Ru", "Ru", "Ru", "Ru", "Ru", "Ru", "Ru", "Ru", "Ru", "Ru", "Ru", "Ru", "Ru", "Ru", "Ru", "Ru", "Ru", "Ru", "Ru", "Ru", "Ru", "Ru", "Ru", "Ru", "Ru", "Ru", "Ru", "Ru", "Ru", "Ru", "Ru", "Ru", "Ru", "Ru", "Ru", "Ru", "Ru", "Ru", "Ru", "Ru", "Ru", "Ru", "Ru", "Ru", "Ru", "Ru", "Ru", "Ru", "Ru", "Ru", "Ru", "Ru", "Ru", "Ru", "Ru", "Ru", "Ru", "Ru", "Ru", "Ru", "Ru", "Ru", "Ru", "Ru", "Ru", "Ru", "Ru", "Ru", "Ru", "Ru", "Ru", "Ru", "Ru", "Ru", "Ru", "Ru", "Ru", "Ru"], "positions_A": [[-13.189, -4.182, 21.294], [-13.219, -2.01, 22.573], [-11.338, -3.171, 19.959], [-15.014, -0.985, 21.134], [-15.024, 1.085, 22.571], [-13.173, 0.075, 19.789], [-11.323, -0.982, 21.184], [-11.282, 1.107, 22.548], [-9.493, 0.079, 19.635], [-13.159, 2.198, 21.291], [-13.173, 4.334, 22.679], [-11.384, 3.307, 19.957], [-7.654, -0.981, 21.182], [-7.706, 1.119, 22.549], [-5.753, 0.108, 19.96], [-9.489, 2.197, 21.179], [-9.435, 4.353, 22.57], [-7.651, 3.275, 19.787], [-11.33, 5.415, 21.292], [-11.323, 7.586, 22.552], [-9.487, 6.463, 19.788], [0.022, -0.001, 17.566], [-1.13, 2.466, 17.554], [-2.665, 0.242, 17.58], [-4.24, -1.971, 17.554], [-5.808, -4.173, 17.534], [-2.269, 4.918, 17.547], [-3.832, 2.725, 17.58], [-5.399, 0.472, 17.581], [-6.952, -1.735, 17.564], [-3.387, 7.362, 17.548], [-4.968, 5.172, 17.565], [-6.527, 2.942, 17.554], [-8.081, 0.727, 17.546], [-1.417, -0.654, 15.5], [-2.551, 1.8, 15.5], [-4.11, -0.409, 15.5], [-5.668, -2.618, 15.5], [-7.227, -4.827, 15.5], [-3.684, 4.254, 15.5], [-5.243, 2.045, 15.5], [-6.802, -0.164, 15.5], [-0.992, 4.009, 15.5], [-4.818, 6.709, 15.5], [-6.377, 4.5, 15.5], [-7.936, 2.291, 15.5], [-2.126, 6.464, 15.5], [0.0, 0.0, 13.337], [-1.134, 2.454, 13.337], [-2.692, 0.245, 13.337], [-4.251, -1.964, 13.337], [-5.81, -4.173, 13.337], [-2.267, 4.909, 13.337], [-3.826, 2.7, 13.337], [-5.385, 0.491, 13.337], [-6.944, -1.718, 13.337], [-3.401, 7.363, 13.337], [-4.96, 5.154, 13.337], [-6.519, 2.945, 13.337], [-8.077, 0.736, 13.337], [-1.417, -0.654, 11.215], [-2.551, 1.8, 11.215], [-4.11, -0.409, 11.215], [-5.668, -2.618, 11.215], [-7.227, -4.827, 11.215], [-3.684, 4.254, 11.215], [-5.243, 2.045, 11.215], [-6.802, -0.164, 11.215], [-0.992, 4.009, 11.215], [-4.818, 6.709, 11.215], [-6.377, 4.5, 11.215], [-7.936, 2.291, 11.215], [-2.126, 6.464, 11.215], [0.0, 0.0, 9.054], [-1.134, 2.454, 9.054], [-2.692, 0.245, 9.054], [-4.251, -1.964, 9.054], [-5.81, -4.173, 9.054], [-2.267, 4.909, 9.054], [-3.826, 2.7, 9.054], [-5.385, 0.491, 9.054], [-6.944, -1.718, 9.054], [-3.401, 7.363, 9.054], [-4.96, 5.154, 9.054], [-6.519, 2.945, 9.054], [-8.077, 0.736, 9.054], [-1.417, -0.654, 7.0], [-2.551, 1.8, 7.0], [-4.11, -0.409, 7.0], [-5.668, -2.618, 7.0], [-7.227, -4.827, 7.0], [-3.684, 4.254, 7.0], [-5.243, 2.045, 7.0], [-6.802, -0.164, 7.0], [-0.992, 4.009, 7.0], [-4.818, 6.709, 7.0], [-6.377, 4.5, 7.0], [-7.936, 2.291, 7.0], [-2.126, 6.464, 7.0]]}, "structure_after_dft": {"cell_A": [[-1.842, 9.572, 0.0], [-7.369, -6.382, 0.0], [0.0, 0.0, 29.679]], "symbols": ["Pt", "Se", "Se", "Pt", "Se", "Se", "Pt", "Se", "Se", "Pt", "Se", "Se", "Pt", "Se", "Se", "Pt", "Se", "Se", "Pt", "Se", "Se", "Ru", "Ru", "Ru", "Ru", "Ru", "Ru", "Ru", "Ru", "Ru", "Ru", "Ru", "Ru", "Ru", "Ru", "Ru", "Ru", "Ru", "Ru", "Ru", "Ru", "Ru", "Ru", "Ru", "Ru", "Ru", "Ru", "Ru", "Ru", "Ru", "Ru", "Ru", "Ru", "Ru", "Ru", "Ru", "Ru", "Ru", "Ru", "Ru", "Ru", "Ru", "Ru", "Ru", "Ru", "Ru", "Ru", "Ru", "Ru", "Ru", "Ru", "Ru", "Ru", "Ru", "Ru", "Ru", "Ru", "Ru", "Ru", "Ru", "Ru", "Ru", "Ru", "Ru", "Ru", "Ru", "Ru", "Ru", "Ru", "Ru", "Ru", "Ru", "Ru", "Ru", "Ru", "Ru", "Ru", "Ru", "Ru"], "positions_A": [[-13.202, -4.186, 21.264], [-13.246, -2.01, 22.524], [-11.35, -3.163, 19.945], [-15.025, -0.988, 21.097], [-15.029, 1.064, 22.524], [-13.176, 0.07, 19.763], [-11.325, -0.981, 21.173], [-11.292, 1.099, 22.52], [-9.498, 0.076, 19.636], [-13.166, 2.189, 21.263], [-13.183, 4.328, 22.596], [-11.375, 3.3, 19.944], [-7.669, -0.978, 21.172], [-7.714, 1.117, 22.52], [-5.766, 0.09, 19.942], [-9.498, 2.186, 21.174], [-9.429, 4.363, 22.525], [-7.663, 3.264, 19.764], [-11.336, 5.414, 21.266], [-11.329, 7.584, 22.52], [-9.498, 6.464, 19.766], [0.016, 0.004, 17.523], [-1.134, 2.468, 17.52], [-2.681, 0.242, 17.554], [-4.24, -1.971, 17.52], [-5.81, -4.172, 17.511], [-2.271, 4.925, 17.514], [-3.829, 2.711, 17.554], [-5.393, 0.483, 17.553], [-6.948, -1.733, 17.523], [-3.385, 7.359, 17.514], [-4.971, 5.165, 17.523], [-6.531, 2.938, 17.52], [-8.09, 0.725, 17.514], [-1.417, -0.654, 15.478], [-2.551, 1.8, 15.478], [-4.11, -0.409, 15.478], [-5.668, -2.618, 15.478], [-7.227, -4.827, 15.478], [-3.684, 4.254, 15.478], [-5.243, 2.045, 15.478], [-6.802, -0.164, 15.478], [-0.992, 4.009, 15.478], [-4.818, 6.709, 15.478], [-6.377, 4.5, 15.478], [-7.936, 2.291, 15.478], [-2.126, 6.464, 15.478], [0.0, 0.0, 13.354], [-1.134, 2.454, 13.354], [-2.692, 0.245, 13.354], [-4.251, -1.964, 13.354], [-5.81, -4.173, 13.354], [-2.267, 4.909, 13.354], [-3.826, 2.7, 13.354], [-5.385, 0.491, 13.354], [-6.944, -1.718, 13.354], [-3.401, 7.363, 13.354], [-4.96, 5.154, 13.354], [-6.519, 2.945, 13.354], [-8.077, 0.736, 13.354], [-1.417, -0.654, 11.202], [-2.551, 1.8, 11.202], [-4.11, -0.409, 11.202], [-5.668, -2.618, 11.202], [-7.227, -4.827, 11.202], [-3.684, 4.254, 11.202], [-5.243, 2.045, 11.202], [-6.802, -0.164, 11.202], [-0.992, 4.009, 11.202], [-4.818, 6.709, 11.202], [-6.377, 4.5, 11.202], [-7.936, 2.291, 11.202], [-2.126, 6.464, 11.202], [0.0, 0.0, 9.079], [-1.134, 2.454, 9.079], [-2.692, 0.245, 9.079], [-4.251, -1.964, 9.079], [-5.81, -4.173, 9.079], [-2.267, 4.909, 9.079], [-3.826, 2.7, 9.079], [-5.385, 0.491, 9.079], [-6.944, -1.718, 9.079], [-3.401, 7.363, 9.079], [-4.96, 5.154, 9.079], [-6.519, 2.945, 9.079], [-8.077, 0.736, 9.079], [-1.417, -0.654, 7.042], [-2.551, 1.8, 7.042], [-4.11, -0.409, 7.042], [-5.668, -2.618, 7.042], [-7.227, -4.827, 7.042], [-3.684, 4.254, 7.042], [-5.243, 2.045, 7.042], [-6.802, -0.164, 7.042], [-0.992, 4.009, 7.042], [-4.818, 6.709, 7.042], [-6.377, 4.5, 7.042], [-7.936, 2.291, 7.042], [-2.126, 6.464, 7.042]]}}], "notes_on_the_results": {"notes": ["the sheet is chemically bound, by over 1 J/m², so mixed states may lie in its gap, and the barriers only say where the free sheet's edges would lie"]}, "run_times": ["starting structure from the learned potential PET-MAD, 2 runs (86 to 99 atoms): 55 to 73 s each on 16 vCPUs (AMD EPYC).", "r²SCAN+rVV10 relaxation in our DFT code (86 atoms): 462 s on 16 vCPUs (AMD EPYC).", "r²SCAN+rVV10 single point in our DFT code, 2 runs (86 to 99 atoms): 207 to 233 s each on 60 vCPUs (AMD EPYC).", "r²SCAN+rVV10 single points on the whole and its two parts in our DFT code (86 atoms): 209 s on 16 vCPUs (AMD EPYC).", "r²SCAN+rVV10 relaxation in our DFT code (99 atoms): 190 s on 60 vCPUs (AMD EPYC).", "r²SCAN+rVV10 single points on the whole and its two parts in our DFT code (99 atoms): 170 s on 60 vCPUs (AMD EPYC)."]}